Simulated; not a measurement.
{"formula": "Ca2NbMoO6", "space_group": "C2/m", "property": "dielectric response", "method": {"name": "r²SCAN+U (U = 2.7 eV on Mo) finite displacements for the vibrations and the Born charges, by forces and Berry phases, and HSE06 perturbation theory for the electronic permittivity, at 0 K, in its magnetic order and averaged over that order's domains", "program": "dft", "known_error": "In our tests of this method on magnetic insulators in which HSE06 gave a value, most of them with a U, the electronic permittivity was typically 5% from the measured one (12 crystals, whose mean errors reached 10%), and the static one typically 7% (15, many measured at room temperature, whose mean errors reached 21%), but no tested crystal had a moment on a 4d or 5d metal."}, "notes": ["Perturbation theory here doesn't take r²SCAN with spin, so the electronic permittivity is HSE06's, on the same structure.", "The indices and the reflectance, at normal incidence, hold well below the gap and above the vibrations, and the polarisability is by Clausius and Mossotti's relation. A single permittivity is a mean over directions, and the single index and the reflectance follow from the mean electronic permittivity. The principal indices are listed lowest first, and the birefringence is their spread.", "Tensors have x along a and y in the plane of a and b, and a Born tensor is that of the atom at its site's listed position, with a row for each direction of the field. An element's sites are numbered in the structure's order.", "The listed frequencies are harmonic, at Γ and transverse, with each degenerate set given once. Stability away from Γ wasn't calculated.", "The remaining notes are on the crystal's structure and ground state.", "A non-collinear magnetic order, of which none was calculated, may be lower.", "The gap in r²SCAN+U may be too narrow, but a U on Mo or W can also open a gap in a crystal that is really a metal.", "r²SCAN+U can choose the wrong magnetic order, or give one to a crystal that really has none."], "structure": {"cell": {"a": 9.619, "b": 5.617, "c": 5.599, "beta": 125.11}, "sites": [["Ca", "4i", 0.2505, 0, 0.772], ["Nb", "2a", 0, 0, 0], ["Mo", "2d", 0, 0.5, 0.5], ["O", "4i", 0.2403, 0, 0.3474], ["O", "8j", 0.0598, 0.2451, 0.8186]], "relaxed_in": "r²SCAN+U (U = 2.7 eV on Mo)", "starting_structure": "a calculated one from the Alexandria database"}, "values": {"static_permittivity": 27.0, "electronic_permittivity": 5.53, "ionic_permittivity": 21.4, "refractive_index": 2.35, "principal_refractive_indices": [2.304, 2.372, 2.381], "birefringence": 0.077, "reflectance_below_the_gap": 0.163, "electronic_polarisability_Å3_per_formula_unit": 17.8, "static_permittivity_tensor": [[23.2, 0, 2.0], [0, 39.5, 0], [2.0, 0, 18.2]], "electronic_permittivity_tensor": [[5.38, 0, -0.14], [0, 5.67, 0], [-0.14, 0, 5.55]], "born_charges_e": [{"site": "Ca", "mean": 2.52, "tensor": [[2.47, 0, -0.02], [0, 2.52, 0], [-0.17, 0, 2.55]]}, {"site": "Nb", "mean": 7.55, "tensor": [[7.84, 0, 1.0], [0, 7.46, 0], [-1.09, 0, 7.34]]}, {"site": "Mo", "mean": 3.51, "tensor": [[3.55, 0, -0.04], [0, 3.31, 0], [0.22, 0, 3.66]]}, {"site": "O1", "mean": -2.69, "tensor": [[-3.34, 0, -1.62], [0, -1.45, 0], [-1.24, 0, -3.29]]}, {"site": "O2", "mean": -2.67, "tensor": [[-2.41, -0.98, 0.58], [-1.26, -3.23, 1.07], [0.92, 1.16, -2.38]]}], "infrared_active_frequencies_cm-1": [97, 189, 231, 241, 263, 267, 290, 308, 327, 331, 346, 370, 509, 543, 583], "permittivity_that_each_adds": [8.18, 1.64, 0.36, 0.16, 0.22, 2.51, 0.4, 0.2, 1.34, 0.99, 1.88, 0.66, 0.98, 1.17, 0.74], "other_optical_frequencies_cm-1": [108, 121, 201, 220, 228, 324, 399, 410, 438, 611, 643, 792], "highest_polar_longitudinal_frequency_cm-1": 756}, "ground_state": {"method": "r²SCAN+U", "program": "dft", "energy_above_hull_meV_per_atom": 0, "magnetic_order": "antiferromagnetic"}, "notes_on_the_results": {"notes": ["Of the 21.4 that the ions add to the mean permittivity, 8.18 comes from the vibration at 97 cm⁻¹ (kinetic energy 53% Ca and 42% O), 2.51 from that at 267 cm⁻¹ (49% O, 25% Mo and 21% Nb) and 1.88 from that at 346 cm⁻¹ (76% O and 14% Mo). The polar vibrations' mean frequency, weighted by what each adds and taken over inverse squares, is 144 cm⁻¹.", "The lowest optical vibration's kinetic energy is 53% Ca and 42% O, and the highest one's 100% O.", "The structure's symmetry forbids piezoelectricity.", "For comparison, the crystal was relaxed again and calculated wholly in PBEsol, with a U of 4.38 eV on Mo. Its volume there is 1.3% smaller. Its gap on the k-mesh is then 1.85 eV. That gives a mean electronic permittivity of 5.81 and a static one of 27.6, with the lowest vibration at 92 cm⁻¹. That relaxation, and any run in PBEsol with phonons or Berry phases, count in this record's times, but not in its values."]}, "run_times": {"this_property": ["r²SCAN+U finite-difference Γ-point phonons with their ground state (20 atoms, 64 k-points, spin-polarised): 23 min on 16 vCPUs (Intel Xeon).", "r²SCAN+U single point with Berry-phase polarisation, 31 runs (20 atoms, 120 k-points, spin-polarised): 22 to 77 s each on 16 vCPUs, summing to 27 min.", "HSE06 single point (20 atoms, 24 k-points, spin-polarised): 33 s on 16 vCPUs (Intel Xeon).", "HSE06 DFPT permittivity and Born charges with their ground state (20 atoms, 24 k-points, further k-points of its own for the field's response, spin-polarised): 15 min on 32 vCPUs (Intel Xeon).", "PBEsol+U single point (20 atoms, 36 k-points, spin-polarised): 21 s on 4 vCPUs (AMD EPYC).", "PBEsol+U single point (20 atoms, 150 k-points, spin-polarised): 14 s on 16 vCPUs (AMD EPYC).", "PBEsol+U relaxation (20 atoms, 36 k-points, spin-polarised, 5 steps): 11 s on 16 vCPUs (AMD EPYC).", "PBEsol+U single point with band energies, 2 runs (20 atoms, 150 k-points, spin-polarised): 26 s (bands at 58 k-points) and 30 s (bands at 147 k-points) on 16 vCPUs (AMD EPYC).", "PBEsol+U DFPT Γ-point phonons, permittivity and Born charges with their ground state (20 atoms, 64 k-points, further k-points of its own for the field's response, spin-polarised): 8.3 min on 16 vCPUs (Intel Xeon).", "Together these used 24 vCPU-hours."]}}